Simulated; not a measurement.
{"property": "adsorption energy", "adsorbate": "Hf(NEtMe)4", "adsorbate_name": "tetrakis(ethylmethylamido)hafnium", "adsorbate_formula": "C12H32HfN4", "surface": "bare C54-TiSi₂(001)", "series": ["Adsorption of compounds of Hf on bare C54-TiSi₂(001), changing the ligands", "Adsorption of the compounds M(NEtMe)4 on bare C54-TiSi₂(001), changing the central atom M", "Adsorption of Hf(NEtMe)4 on bare silicides and aluminides, changing the compound"], "definition": "The energy of the slab with one adsorbate, less those of the relaxed clean slab and the free adsorbate, so that a negative one means binding. It has no zero-point, thermal or spin–orbit term.", "method": "Plane-wave PAW DFT, with a dipole correction and Gaussian smearing of 0.2 eV, extrapolated to none. r²SCAN+rVV10 relaxed the slabs at a cutoff of 570 eV with a shifted 2×2 mesh, and their energies are single points with a Γ-centred 3×3 mesh. rev-vdW-DF2, vdW-DF2 and optB88-vdW each relaxed the lowest structure and its references again, with no search of its own (so a looser form may be lower in it) and with the slab scaled to its own lattice, at 510 eV (570 for vdW-DF2 and optB88-vdW). The free adsorbate is in a box, at Γ with 0.01 eV of smearing, relaxed from a conformer that the learned potential OrbMol chose. The DFT code's cutoffs are the middle of a smooth edge, and its single points have its search for lower electronic states. The slab's runs have no spin.", "slab": "The slab was cut from the bulk crystal, with 4 atomic layers. The lowest 2 are held at the bulk's places. Its cell has 32 Ti and 64 Si, and one adsorbate on one side, which is 0.64 per nm².", "search": "The learned potential PET-MAD with D3 and another learned potential proposed poses from 240 starts and 48 further moves. DFT took a few steps in 11 trials, and went on to relax 4. The search was for the whole molecule, and didn't look for its reactions, whose products may lie much lower. DFT also started from the structure that was found for Zr(NEtMe)4 on the same slab, with its metal replaced. Starts were put in contact, so a barrier may lie between the gas and a structure here.", "known_errors": "This sort of face wasn't checked against measurements. On others r²SCAN+rVV10 mostly bound small adsorbates too strongly, with mean errors of 23% for atoms, radicals and CO on bare metals, 31% for other molecules there and 41% on bare conducting compounds. Against the RPA on its own structures, on Cu, Ru, Mo and TiN, r²SCAN+rVV10 bound molecules more strongly by 0.42 eV on average (44%, in 38 cases), and atoms and radicals by 0.45 eV (12%, in 17). rev-vdW-DF2 did so by 21% and 13%. In 70 random cases, two searches that were at least as thorough as this one differed by over 0.05 eV in five (by up to 1.2 eV, or about 50%), and in a sixth only one of them found a minimum with the molecule whole. So a lower structure is missed in a few per cent or more. In 25 cases, 1.3 to 2 times the area moved the energy by 0.02 eV on average (1%), and 0.19 at most. On ten metallic faces two more held layers moved CO's and O's energies by 0.06 eV on average (2%), and by 0.13 at most.", "notes": ["This four-layer slab takes a slight (2×1) distortion, which is calculated and not a measured one.", "Relaxed again without the adsorbate, the slab ended 0.09 eV below its first form in r²SCAN+rVV10, and the energies count from that lower one. The search was then made again on the lowered slab, and its counts are of that second one.", "The energies here count from a higher, metastable form."], "adsorption_energy_eV": {"r²SCAN+rVV10": -3.32, "rev-vdW-DF2": -3.07, "vdW-DF2": null, "optB88-vdW": -3.25}, "why_null": {"vdW-DF2": "The slab doesn't keep its form in that functional, where atoms of the clean one moved by up to 1.4 Å."}, "agreement": "The 3 functionals agree on the sign. They span 0.25 eV, or 8% of r²SCAN+rVV10's value.", "log10_of_the_desorption_rate_per_s": {"about": "Only an estimate, which takes the binding energy for the barrier. Its prefactor of 1e16 per second is assumed, and could be off by two or three powers of ten. Each 0.1 eV of error in the energy is about another, and r²SCAN+rVV10 mostly binds too strongly, so the true rate is probably higher, and may lie outside the range. A reaction may come first.", "150 °C": {"r²SCAN+rVV10": -24, "range_over_the_functionals": [-24, -21]}, "300 °C": {"r²SCAN+rVV10": -13, "range_over_the_functionals": [-13, -11]}}, "in_r²SCAN+rVV10": {"geometry": {"about": "A bond here is a distance within 0.4 Å of the sum of two covalent radii, or 0.3 Å with H.", "binding": "2 of its N are each bonded to 1 Ti of the surface; its Hf is bonded to 2 Si of the surface; 1 of its C is bonded to 1 Ti of the surface.", "bonds_to_the_surface": {"adsorbate N (which had bonds to 2 C and 1 Hf) to surface Ti": {"ang": [2.11, 2.18], "bond_index_ICOBI": [0.56, 0.49]}, "adsorbate Hf (which had bonds to 4 N) to surface Si": {"ang": [2.83, 2.92], "bond_index_ICOBI": [0.43, 0.31]}, "adsorbate C (which had bonds to 1 C and 3 H) to surface Ti": {"ang": [2.72], "bond_index_ICOBI": [0.08]}}, "height_of_its_lowest_N_over_the_outermost_Si_ang": 0.66, "its_most_changed_bonds_free_and_adsorbed_ang": {"Hf–N": [[2.047, 2.39], [2.05, 2.342], [2.032, 2.069], [2.038, 2.047]], "C–N": [[1.45, 1.49], [1.452, 1.489], [1.451, 1.479], [1.451, 1.476]], "C–H": [[1.104, 1.087], [1.092, 1.108], [1.101, 1.087], [1.103, 1.091]]}, "largest_move_in_the_slab_but_for_H_ang": {"Ti": 0.37}, "shortest_distance_to_its_periodic_images_ang": 4.23}, "parts_of_the_energy_eV": {"straining_the_slab": 0.67, "straining_the_adsorbate": 3.45, "between_its_periodic_images_without_the_slab": -0.02, "joining_the_two_in_those_shapes": -7.42}, "rVV10's_term_within_the_whole_eV": -1.28, "bader_charges_e": {"net_on_the_adsorbate's_atoms": -0.28, "at_its_closest_bonds_before_and_after": {"adsorbate N (which had bonds to 2 C and 1 Hf)": [-1.27, -1.26], "adsorbate Hf (which had bonds to 4 N)": [2.41, 2.26], "surface Si": [-0.59, -0.81], "adsorbate C (which had bonds to 1 C and 3 H)": [0.04, -0.06]}}, "dipole_of_the_free_adsorbate_debye": 0.35, "work_function_clean_and_covered_eV": [4.15, 3.34], "d_band_centre_of_the_clean_site_from_the_fermi_level_eV": {"Ti": 0.96}, "other_relaxed_structures": [{"binding": "2 of its N are each bonded to 1 Ti of the surface; its Hf is bonded to 2 Si of the surface; 1 of its C is bonded to 1 Ti of the surface.", "closest_bonds": ["adsorbate N (which had bonds to 2 C and 1 Hf) to surface Ti, 2.11 Å", "adsorbate N (which had bonds to 2 C and 1 Hf) to surface Ti, 2.17 Å"], "energy_from_the_same_zero_eV": -3.08}, {"binding": "2 of its N are each bonded to 1 Ti of the surface; its Hf is bonded to 1 Si of the surface.", "closest_bonds": ["adsorbate N (which had bonds to 2 C and 1 Hf) to surface Ti, 2.11 Å", "adsorbate N (which had bonds to 2 C and 1 Hf) to surface Ti, 2.15 Å"], "energy_from_the_same_zero_eV": -2.3}], "structure": {"about": "In Å, from the slab's nearest atom, with z along the outward normal.", "cell_ang": [[12.547, 0.0, 0.0], [-1.763, 12.492, 0.0], [0.0, 0.0, 30.0]], "adsorbate": ["Hf -2.06 -0.95 2.31", "C -2.25 0.86 5.77", "C -3.22 0.38 4.69", "N -2.79 0.67 3.33", "C -3.10 2.03 2.96", "H -1.29 0.35 5.67", "H -2.08 1.93 5.70", "H -2.65 0.65 6.77", "H -4.22 0.81 4.87", "H -3.36 -0.71 4.80", "H -2.65 2.26 1.98", "H -4.19 2.20 2.91", "H -2.68 2.77 3.66", "C -0.89 -4.83 2.48", "C -0.32 -3.45 2.81", "N -1.28 -2.52 3.41", "C -1.46 -2.86 4.81", "H -1.78 -4.72 1.83", "H -1.25 -5.38 3.35", "H -0.12 -5.46 2.02", "H 0.55 -3.57 3.47", "H 0.06 -3.03 1.87", "H -1.99 -3.81 4.96", "H -2.03 -2.09 5.33", "H -0.49 -2.95 5.32", "C -4.77 -3.26 4.19", "C -4.47 -3.16 2.70", "N -4.24 -1.80 2.15", "C -5.35 -0.93 2.62", "H -5.78 -2.92 4.44", "H -4.07 -2.69 4.80", "H -4.70 -4.30 4.50", "H -3.60 -3.77 2.46", "H -5.33 -3.63 2.18", "H -5.39 -0.91 3.72", "H -6.32 -1.29 2.26", "H -5.22 0.09 2.27", "C 1.42 -0.69 4.12", "C 1.28 -0.60 2.60", "N 0.07 0.11 2.11", "C 0.08 1.44 2.73", "H 2.24 -1.37 4.36", "H 0.50 -1.08 4.57", "H 1.65 0.27 4.57", "H 1.31 -1.60 2.18", "H 2.17 -0.08 2.20", "H 1.07 1.91 2.61", "H -0.14 1.39 3.80", "H -0.65 2.10 2.28"], "nearest_atoms_of_the_slab": ["Ti 0.00 0.00 0.00", "Ti -4.31 -1.68 -0.02", "Ti -0.96 -4.94 -0.24", "Ti -3.36 2.94 -0.25", "Si -6.04 -3.90 -0.34", "Si -0.70 2.57 -0.33", "Si -5.24 0.92 -0.28", "Si 1.85 -1.74 -0.57", "Si -1.67 -2.11 -0.24", "Si -3.52 -4.11 -0.37", "Si -2.63 0.33 -0.25", "Si 1.72 -5.41 -0.27", "Si 1.90 2.14 -0.28", "Si 0.10 -7.44 -0.30", "Si -8.25 -0.92 -0.36", "Si -2.45 -7.12 -0.31", "Si 3.28 -5.63 1.45", "Ti -5.09 -6.33 -0.31", "Ti 3.73 -3.46 -0.19"]}}, "as_the_other_functionals_relaxed_it": {"rev-vdW-DF2": {"lattice_longer_by_percent": 0.6, "bond_from_its_N_to_Ti_ang": 2.12, "clean_slab's_largest_move_from_r²SCAN+rVV10's_scaled_one_ang": 0.3}, "optB88-vdW": {"lattice_longer_by_percent": 1.0, "binding": "2 of its N are each bonded to 1 Ti of the surface; its Hf is bonded to 2 Si of the surface.", "bond_from_its_N_to_Ti_ang": 2.13, "clean_slab's_largest_move_from_r²SCAN+rVV10's_scaled_one_ang": 0.3}}, "orbital_levels_from_the_vacuum_eV": {"about": "An empty level within 1.2 eV of the vacuum is left out.", "r²SCAN+rVV10": {"free_adsorbate": {"highest_filled": -4.68}}}, "runs_below": "They are those on the slab with its adsorbate, and any that ran out of memory. The references' had like inputs, and are left out with their warnings. The first steps were stopped after six on purpose, which the DFT code can call a failure.", "run_times": ["relaxations with a learned potential, and not DFT, 2 runs (145 atoms): 25 to 57 s each on one shared H100.", "search for poses with the learned potential PET-MAD-S 1.6.0 and D3, 2 runs (145 atoms): 1,775 to 1,886 s each on 16 vCPUs (Intel Xeon).", "r²SCAN+rVV10 first steps from several poses in the DFT code, 6 runs (145 atoms): 516 to 1,758 s each on 8 vCPUs (AMD EPYC, Intel Xeon).", "r²SCAN+rVV10 relaxation, 8 runs (145 atoms): 637 to 933 s each on 8 vCPUs (AMD EPYC, Intel Xeon).", "r²SCAN+rVV10 single point, 4 runs (145 atoms): 413 to 839 s each on 16 vCPUs (AMD EPYC, Intel Xeon).", "rev-vdW-DF2 relaxation (145 atoms): 538 s on 8 vCPUs (AMD EPYC).", "rev-vdW-DF2 single point (145 atoms): 123 s on 16 vCPUs (AMD EPYC).", "run in the DFT code that needed more memory: 225 s on 8 vCPUs (AMD EPYC).", "vdW-DF2 relaxation (145 atoms): 952 s on 16 vCPUs (Intel Xeon).", "vdW-DF2 single point (145 atoms): 133 s on 16 vCPUs (Intel Xeon).", "optB88-vdW relaxation (145 atoms): 738 s on 8 vCPUs (AMD EPYC).", "optB88-vdW single point (145 atoms): 117 s on 16 vCPUs (Intel Xeon)."]}